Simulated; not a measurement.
{"formula": "Sr4BiAsN", "space_group": "Cmcm", "property": "plasma frequency and Fermi velocity", "method": {"name": "r²SCAN+rVV10", "program": "The DFT code and BoltzTraP2 26.3.1", "known_error": "In our tests on 28 metals, its plasma frequencies missed the measured ones by 13% in the median and were mostly too high, most of all in the magnets Fe and FeSn, at 1.7 and 2.6 times the measured."}, "notes": ["BoltzTraP2 interpolated the bands from 240 irreducible k-points. The sums over the Fermi surface are at 300 K, without spin–orbit coupling. The plasma frequency is Drude's, unscreened. All electrons are taken to have one mean free path λ, which isn't calculated. Correlations that make electrons heavier are left out.", "These are the figures of the magnetic order that is given, and can change much with that order."], "caution": "The crystal's structure or ground state is in some doubt; see the notes after the results.", "structure": {"cell": {"a": 7.06, "b": 16.736, "c": 7.074}, "sites": [["Sr", "4c", 0, 0.0775, 0.25], ["Sr", "4c", 0, 0.4108, 0.25], ["Sr", "8d", 0.25, 0.25, 0], ["Bi", "4c", 0, 0.608, 0.25], ["As", "4c", 0, 0.8833, 0.25], ["N", "4c", 0, 0.2509, 0.25]], "relaxed_in": "r²SCAN+rVV10", "starting_structure": "a calculated one from the Alexandria database"}, "values": {"plasma_frequency_eV": 2.13, "rms_fermi_velocity_1e5_m_per_s": 3.19, "resistivity_times_mean_free_path_1e-16_ohm_m2": 36.9, "lowest_plasma_frequency_eV": 1.49, "highest_plasma_frequency_eV": 2.4, "resistivity_times_mean_free_path_along_best_axis_1e-16_ohm_m2": 29.4, "resistivity_times_mean_free_path_along_worst_axis_1e-16_ohm_m2": 69.8, "spin_polarisation_of_current_percent": -22}, "ground_state": {"method": "r²SCAN+rVV10", "program": "dft", "energy_above_hull_meV_per_atom": 106, "magnetic_order": "ferromagnetic", "kind_of_order_is_decided_in_this_method": false}, "notes_on_the_results": {"notes": ["The plasma frequency is 2.40 eV along c, 2.36 along a and 1.49 along b, with a root mean square of 2.13.", "The resistivity times λ is 29.4 × 10⁻¹⁶ Ω m² along c, 30.3 along a and 69.8 along b, with a harmonic mean of 36.9.", "The mean plasma frequency is 1.33 eV for the majority spin and 1.66 eV for the minority spin, which add in squares. In these sums the two spins have 0.19 and 0.32 states per eV and atom, with root-mean-square velocities of 3.25 and 3.15 × 10⁵ m/s. With one relaxation time, the current's spin polarisation is 22%, in favour of the minority spin.", "The remaining notes are on the crystal's structure and ground state.", "The magnetic order is undecided, since the lowest states are too close to rank with confidence. DFT often gives a metal weak moments that the real one lacks, so this one's may not be real."]}, "run_times": {"this_property": ["r²SCAN+rVV10 single point with band energies, 5 runs (14 atoms, 200 k-points, spin-polarised): from 48 s (bands at 240 k-points) to 90 s (bands at 320 k-points) on 16 vCPUs (Intel Xeon), summing to 5.2 min.", "BoltzTraP2, band interpolation and Boltzmann transport, 3 runs (14 atoms, 15 bands): from 4 s (98 irreducible k-points) to 5 s (42 irreducible k-points) on 4 vCPUs (AMD EPYC), summing to 13 s.", "Together these used 84 vCPU-minutes."]}}